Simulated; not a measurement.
{"fragment": "Cl", "formula": "Cl", "covered_by": "iPr-dad*, 1 in the cell, or 0.6 a nm²", "abbreviations": {"iPr-dad": "1,4-diisopropyl-1,4-diazabutadiene, C8H16N2"}, "face": "CoSi(100)", "about": "Part of a network of reactions for the thermal atomic layer deposition of CoSi on itself. The slab was cut from the crystal at rev-vdW-DF2's lattice (a = 4.419 Å), and is 7.5 Å thick, with its lowest 50% of atoms held and Co and Si outermost. In rev-vdW-DF2 it had the lowest surface energy, by only 1 to 3%, of 29 endings of 6 low-index faces that aren't polar, each in its smallest cell, at chemical potentials midway between those of the film's equilibria with its two neighbouring solids. In rev-vdW-DF2's tests of this slab with Cl, CO and an adatom, a finer k-mesh than the energies' moved an energy of adsorption by up to 0.008 eV (0.5%), a wider cell (where the site was the same) by 0.005 eV (0.3%), and more held layers by 0.01 eV (0.7%), where the percentages are of those energies' mean size. The clean slab has no moment in rev-vdW-DF2, but r²SCAN+rVV10 has a magnetic state that is 20 meV an atom lower, which isn't used.", "method": "Plane-wave PAW DFT in our DFT code. rev-vdW-DF2 made the structures and vibrations, from starts that learned potentials proposed, and r²SCAN+rVV10, optB88-vdW and RPBE are single points on those structures. optB88-vdW is close kin to rev-vdW-DF2, so their agreement shows little. RPBE has no dispersion, so it binds large fragments too weakly, to the slab and to each other. A star marks what is adsorbed. Energies are electronic, with no zero-point energy unless they say so. PET-MAD ran with D3 dispersion. The slab is Co64Si64, with its lowest 64 atoms held, in a cell of 1.56 nm² by 25 Å, with a dipole correction. Its k-mesh is 2×2 shifted for structures and 2×2 shifted for energies, which are extrapolated from a Gaussian smearing of 0.2 eV. Each energy had a search for lower electronic states. rev-vdW-DF2's also tested for a magnet, and the other methods have spin only where it found one. In a bond or a structure the slab's atoms are marked (s) and the layer's (l), and z is from the slab's highest atom under the layer alone. Atoms count as bonded within 1.22 times the sum of their covalent radii plus 0.1 Å, and hollows of different stacking aren't told apart. Wavenumbers are with the slab held still, so by the reduced mass the stretch of a bond to one of its atoms is too low, by up to about half where that atom is much the lighter. The layer is held still too, so the stretch of a heavy atom's bond to one of its light atoms can be several times too low. The layer's copies are spectators, and whatever the equation names is added to them. Every structure has that same count, which stay whole on the slab but are arranged anew, and its energy is taken against the layer alone, as its own search arranged it, which needn't be the lowest way. What is added can squeeze the spectators into the rest of a small cell, which can cost more than on a wide face at this coverage. Only a metal atom that is added, bare or in a complex, may bond to spectators, and not if one of its ligands is their like. Any other bond to one counts as another species, and so as another step. Whether such a layer would form, or last at a process's temperature, isn't tested here.", "the_layer_alone_in_rev-vdW-DF2": {"copies_by_their_bonds": {"C to 1 Co; C to 1 Co and 1 Si; N to 1 Co and 1 Si; N to 1 Si": 1}}, "known_errors": ["Against 9 binding energies of H, O and small molecules on Ru, Rh and Ir, derived from measurements, the mean absolute error was 0.33 eV (29% of the mean size) in rev-vdW-DF2, 0.49 (43%) in r²SCAN+rVV10, 0.33 (29%) in optB88-vdW and 0.29 (25%) in RPBE. In rev-vdW-DF2, all of them were too strong. RPBE's error is mostly that of NH₃ and two alkanes, which it binds too weakly or not at all. In rev-vdW-DF2, 7 differences between them of over 0.2 eV (0.61 on average) were 25% off, and 100% had the right sign. So rev-vdW-DF2 missed our pass mark (0.2 eV and 25%, with differences under 50% off and 85% right in sign). Trends between faces are barely tested. No measured case had a halogen, a precursor or a large ligand, or was on Mo or a compound.", "That check is of clean faces. Among spectators only two values were checked, water's binding among O on Ru and CO's barrier to burning among O on Rh (with 0.44 of a layer, against the measured 0.5), and the mean absolute error was 0.18 eV (20% of the mean size) in rev-vdW-DF2, 0.33 (37%) in r²SCAN+rVV10, 0.18 (21%) in optB88-vdW and 0.27 (30%) in RPBE. These are too few for a pass.", "A lower arrangement may exist. A fragment that is no step's reactant has seldom had such a start.", "Of 161 random states and tops on covered faces, a search twice as long from another seed found one lower by over 0.1 eV for 29 (18%), by 1.12 eV at most, and only a higher one for 25. It found one for 1 of the 2 that had none.", "In 14 random cases with no spin in the narrower cells, VASP's r²SCAN+rVV10 gave the saddles' heights over their two ends within 0.008 eV of this program's on average (1.0% of their mean size), and 0.04 eV at worst."], "search": "The learned potential PET-MAD relaxed 72 starts, and then 32 changes to the lowest. Another learned potential relaxed the lowest again. DFT relaxed 4 of the proposed structures.", "reaction": "Cl(g) → Cl*", "its_energy_eV": {"covered": {"rev-vdW-DF2": -3.61, "r²SCAN+rVV10": -3.69, "optB88-vdW": -3.61, "RPBE": -3.03, "range": "0.66 eV, 19% of their mean size (0.08 eV without RPBE)", "signs": "agree"}, "clean": {"rev-vdW-DF2": -3.45, "r²SCAN+rVV10": -3.55, "optB88-vdW": -3.41, "RPBE": -3.01}}, "rise_from_the_clean_face_eV": {"rev-vdW-DF2": -0.16, "r²SCAN+rVV10": -0.14, "optB88-vdW": -0.2, "RPBE": -0.02, "range": "0.18 eV, 138% of their mean size (0.06 eV without RPBE)", "signs": "too near zero to tell"}, "in_rev-vdW-DF2": {"bonded": "Cl to 1 Co", "bonded_on_the_clean_face": "Cl to 1 Co and 1 Si", "bonds_to_the_slab_Å": {"Cl1–Co(s)": [2.22]}, "bader_charge_e": -0.57, "work_function_eV": {"the_layer_alone": 3.91, "with_it": 4.29}, "moment_of_the_cell_μB": {"the_layer_alone": 0.19, "with_it": 0.25}, "wavenumbers_cm-1": "76 103 255", "to_the_nearest_spectators_Å": ["Cl1–H(l) 2.39"], "structure_Å": "Cl1 0.00 0.00 2.22; Co(s) -0.25 -0.10 0.01; H(l) -0.43 2.30 1.73"}, "notes": ["Some of the clean face's values are from a cell of another width."], "notes_on_the_results": {"doubts": ["Cl* has a moment, but r²SCAN+rVV10 would make the whole slab a magnet. So that method ran without spin, and its energy includes rev-vdW-DF2's change with spin, of -0.00 eV.", "The layer alone has a moment, but r²SCAN+rVV10 would make the whole slab a magnet. So that method ran without spin, and its energy includes rev-vdW-DF2's change with spin, of -0.00 eV."]}, "run_times": ["a search for a fragment's layers with the learned potential PET-MAD (284 atoms): 8,229 s on 16 vCPUs (AMD EPYC).", "anneals by molecular dynamics, and relaxations with a learned potential, and not DFT (154 atoms): 117 s on one shared H100.", "relaxations with a learned potential, and not DFT, 2 runs (154 to 155 atoms): 2 to 3 s each on one shared H100.", "rev-vdW-DF2 relaxation of a slab in our DFT code, 10 runs (154 to 155 atoms): 204 to 691 s each on 16 vCPUs (AMD EPYC, Intel Xeon).", "rev-vdW-DF2 single point on a slab in our DFT code, with a search for lower electronic states, 6 runs (154 to 155 atoms): 58 to 3,207 s each on 16 vCPUs (AMD EPYC, Intel Xeon).", "a search for a fragment's poses with the learned potential PET-MAD (129 atoms): 189 s on 16 vCPUs (Intel Xeon).", "a search for a fragment's poses among spectators with the learned potential PET-MAD (155 atoms): 391 s on 16 vCPUs (Intel Xeon).", "r²SCAN+rVV10 single point on a slab in our DFT code, with a search for lower electronic states, 2 runs (154 to 155 atoms): 317 to 331 s each on 16 vCPUs (Intel Xeon).", "optB88-vdW single point on a slab in our DFT code, with a search for lower electronic states, 2 runs (154 to 155 atoms): 809 to 1,054 s each on 16 vCPUs (AMD EPYC, Intel Xeon).", "RPBE single point on a slab in our DFT code, with a search for lower electronic states, 2 runs (154 to 155 atoms): 869 to 1,480 s each on 16 vCPUs (AMD EPYC, Intel Xeon).", "rev-vdW-DF2 force constants of an adsorbate by finite differences in our DFT code (155 atoms): 261 s on 16 vCPUs (Intel Xeon)."]}